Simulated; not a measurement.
{"formula": "WFeB", "space_group": "Pnma", "property": "magnetic ground state among collinear orders", "method": {"name": "r²SCAN", "program": "dft", "known_error": "On metals of V to Ni other than oxides and halides in our tests, it told rightly whether a magnet has a net moment or is an antiferromagnet in 82 of 96, made strong magnets' net moments 14% too large on average, and gave moments to 13 of 22 that have no magnetic order."}, "notes": ["The moments are spins alone, and a site's is that within a sphere whose radius is about 0.4 of its atom's shortest bond.", "The values with spin–orbit coupling rest on a further run, with no atom moved and the spins started along c. All the others leave it out.", "r²SCAN puts the magnetic metals Cr, Fe and Co too low in energy beside many of their compounds, so one that has been made can seem unstable, most of all where that element is among its competing phases.", "r²SCAN can give a metal moments that are too large, or that the real one lacks, and can choose the wrong order."], "caution": "Some of these results are doubtful; see the notes after them.", "values": {"magnetic_order": "antiferromagnetic", "kind_of_order_is_decided_in_this_method": true, "net_moment_μB_per_formula_unit": 0.0, "site_moments_μB": {"W": [0.04, -0.04], "Fe": [2.0, -2.0]}, "with_spin_orbit": {"sizes_of_spin_moments_μB": {"Fe": 1.99}}, "without_it_on_the_same_k_points": {"sizes_of_spin_moments_μB": {"Fe": 1.99}}, "list_of_orders": [{"order": "the ground state's order (spins opposed in none of the Fe–Fe pairs at 2.41 Å, all at 3.94 Å and all at 5.11 Å)", "energy_meV_per_magnetic_atom": -58}, {"order": "spins opposed in none of the Fe–Fe pairs at 2.41 Å, half at 3.94 Å and half at 5.11 Å", "energy_meV_per_magnetic_atom": -50}, {"order": "parallel spins", "energy_meV_per_magnetic_atom": 0}, {"order": "spins opposed in half of the Fe–Fe pairs at 2.41 Å, half at 3.94 Å and half at 5.11 Å", "energy_meV_per_magnetic_atom": 24}, {"order": "spins opposed in all of the Fe–Fe pairs at 2.41 Å, all at 3.94 Å and all at 5.11 Å", "energy_meV_per_magnetic_atom": 45}]}, "structure": {"cell": {"a": 5.798, "b": 3.145, "c": 6.885}, "sites": [["W", "4c", 0.032, 0.25, 0.1695], ["Fe", "4c", 0.1398, 0.25, 0.5589], ["B", "4c", 0.2625, 0.25, 0.8649]], "relaxed_in": "r²SCAN", "starting_structure": "a calculated one from the Materials Project"}, "ground_state": {"method": "r²SCAN", "program": "dft", "energy_above_hull_meV_per_atom": 14}, "notes_on_the_results": {"notes": ["By their coarse meshes of k-points, the list's energies can be several meV off.", "Spins are parallel out to 3.15 Å, and opposed in all of the Fe–Fe pairs at 3.91 Å and in all at 3.99 Å. The spins form (100) layers 1.3 to 1.6 Å apart, two up and two down.", "This is the lowest state found from 19 collinear starts. The list's distances and energies, per Fe, are from rougher runs with fewer k-points, on the structure relaxed from parallel spins. With the two compared states relaxed and with the full k-points, this state lies 65 meV per Fe below parallel spins. The list leaves out further states, from +41 up."]}}